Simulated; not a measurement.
{"formula": "Mn2Fe(CN)6", "space_group": "P-31m", "property": "refractive index and optical absorption", "method": {"name": "r²SCAN by independent particles, moved to HSE06's gap, without excitons, local fields, phonons or spin–orbit coupling", "program": "dft"}, "notes": ["In a magnet one shift for all transitions is crude, and those within an ion's own shell, which colour many such crystals, are missing.", "The onsets share the error of HSE06's gap. In our tests on 44 magnetic insulators of 3d metals, HSE06 missed the measured gap, mostly an edge of absorption, by 0.7 eV on average, and was usually too wide.", "The remaining notes are on the crystal's structure and ground state.", "r²SCAN can choose the wrong magnetic order, or give one to a crystal that really has none."], "caution": "Some of these results are doubtful; see the notes after them.", "structure": {"cell": {"a": 5.982, "c": 6.433}, "sites": [["Mn", "2c", "1/3", "2/3", 0], ["Fe", "1b", 0, 0, 0.5], ["C", "6k", 0.2445, 0, 0.3215], ["N", "6k", 0.3826, 0, 0.1916]], "relaxed_in": "r²SCAN", "starting_structure": "a calculated one from the Open Quantum Materials Database"}, "values": {"refractive_index_at_long_wavelengths": 1.94, "electronic_permittivity": 3.75, "refractive_index_at_589_nm": 1.98, "refractive_index_at_589_nm_by_polarisation": {"across c": 1.92, "along c": 2.1}, "birefringence_at_long_wavelengths": 0.164, "birefringence_at_589_nm": 0.181, "abbe_number": 29, "onset_of_direct_absorption_at_1_per_μm_eV": 5.06, "onset_above_band_gap_eV": 0.17, "onset_of_direct_absorption_at_10_per_μm_eV": 5.23, "direct_absorption_at_589_nm_per_μm": 0, "efficiency_of_an_ideal_solar_cell_0.5_μm_thick_by_direct_absorption_percent": 0.0}, "ground_state": {"method": "r²SCAN", "program": "dft", "energy_above_hull_meV_per_atom": 191, "magnetic_order": "antiferromagnetic"}, "notes_on_the_results": {"notes": ["The shift to HSE06's gap, of 1.66 eV, is probably set by d or f levels. It would then be false for the other transitions, and this spectrum far from the real one.", "Every transition is moved up by 1.66 eV, which makes the least direct gap 4.93 eV, as in HSE06. The band gap in HSE06 is 4.89 eV, and without phonons nothing is absorbed between the two.", "The transition across r²SCAN's least direct gap is forbidden or nearly so: its Kane energy 2|p|²/m is under 0.01 eV. The first transition at that point whose mean Kane energy is 1 eV or more lies 1.66 eV higher.", "The polarisations' onsets lie close together: their spread, from where one reaches 1 per μm to where all do, is 0.03 eV.", "Up to 12 eV, the mean ε₂, smoothed, has 5 peaks, of which the lowest in energy and the most prominent are 4.8 at 6.6 eV, 5.1 at 8.4 eV, 5.1 at 8.9 eV and 5.3 at 9.6 eV.", "If this gap lies between the filled and the empty d levels of Fe, HSE06 may overstate it, since in pyrite it sets such levels over 1 eV farther apart than GW does (Zhang and Jiang, 2021, Front. Chem. 9, 747972). The onsets would then be too high, and the index too low.", "The remaining notes are on the crystal's structure and ground state.", "Without a U, the gap in r²SCAN of a compound with moments on an open d shell can be several times too narrow."], "on_the_method": {"known_error": "In our test on pyrite, in which so large a shift was set by d levels, this method put the edge of absorption over 1 eV too high."}}, "run_times": {"this_property": ["HSE06 single point with band energies (30 atoms, 32 k-points, bands at 1 k-point, spin-polarised): 77 s on 16 vCPUs (AMD EPYC).", "r²SCAN single point with independent-particle optics, 2 runs (30 atoms, 147 k-points, spin-polarised): 22 s (1 k-point for the optics, 77 empty bands) and 11 min (117 empty bands) on 16 vCPUs (AMD EPYC).", "Together these used 3.5 vCPU-hours."]}}